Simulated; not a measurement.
{"property": "binding of a point defect to a dislocation", "host": "GaP", "host_structure": "zinc-blende", "dislocation": "30° Shockley partial", "burgers_vector": "1/6⟨112⟩, 2.23 Å long", "line": "⟨110⟩", "glide_plane": "{111}", "core": "Ga core", "form": "glide set, with its core atoms paired along the line", "defect": "interstitial F", "series": ["Interstitials at the 30° Shockley partial (Ga core) in GaP, by defect", "Interstitial F at the dislocations of GaP, by dislocation"], "definition": "The defect's energy in the perfect crystal less that at its best place found at the core, each over the same cell without it, so that a positive value means attraction. The defect is defined by the atoms added and removed, and may take any shape. The main value has the Fermi level at the middle of each method's own gap, and on each side the charge that HSE06 makes stable there, among those found. The cores' own bands keep their filling.", "cell": "A periodic cell of 576 atoms, 15.4 Å long along the line, has two straight dislocations of opposite sign, joined by a ribbon of intrinsic stacking fault. Each lies 19 Å from the nearest other, and the cell was strained to cancel its mean stress, except along the line. The two cores are chemically unlike, and can carry opposite charges, which shifts each one's electrostatic potential. One dislocation takes the defect.", "method": "Plane-wave PAW DFT in our DFT code, at 0 K, with no vibrations or spin–orbit coupling. Every run has a cutoff of 330 eV (the middle of its fade, and below the program's default for many elements) and Gaussian smearing of 0.01 eV. r²SCAN relaxed the structures, at its own lattice. The values in HSE06 and a dielectric-dependent r²SCAN hybrid (10.7% exact exchange, which is 1/ε∞ in r²SCAN) are single points on those. Each supercell's energy follows our DFT code's search for lower electronic states, magnetic ones included. The reference is a perfect supercell of 576 atoms with the same length along the line. Forces are under 0.02 eV/Å, at the k-point (¼, ¼, ¼). Charged cells have Kumagai and Oba's correction, with r²SCAN's static permittivity (a mean of 11.4), and the two cells are aligned by the potential at the atoms farthest from the cores. A charge counts only where our own test finds its carriers bound to the defect, and not spread through the cell or along a core. A carrier that only a hybrid's own relaxation would trap is missed.", "search": "At the core the learned potential PET-MAD made 96 relaxations, from unlike hollows and other places and from random leaps. At each charge of the main search another learned potential relaxed 76 starts. DFT relaxed 17 structures: the lowest of those, and at other charges its own lowest and some with a bond opened, and some for their likeness to the crystal's best. The perfect crystal was searched likewise, with 12 in DFT.", "known_errors": "This kind of calculation missed its small check against measurements. In Si, r²SCAN binds neutral O 44% and neutral B 90% more strongly than measured, and neutral Au 53% more weakly, though measurements average over sites. A weaker check of sites, mostly against images of nitride alloys, passed with 9 of 10: in eight cases in GaN, AlN and diamond (four from one experiment) r²SCAN puts the solute on the observed side of the core, as its size alone would, and in GaN it picks the dislocation that gathers more Al, but not the one that gathers more Mg. Binding energies in other hosts, and the charge levels, are unchecked. In 15 repeats, a cell with 1.8 times the atoms changed r²SCAN's binding by 0.025 eV (3%) on average, and by up to 0.08 eV (20%) for a charged dopant in GaAs. In 5, a longer line changed it by 0.016 eV (1%) on average. In 29 random cases, two searches from different seeds, one twice as wide and neither with exchanges of atoms, gave main values within 0.05 eV in 25. For a vacancy and an interstitial in SiC they differed by 0.6 and 0.7 eV (19 and 66%). In 6 cases the energy at some charge differed by over 0.1 eV, so the other charges and the levels are less sure. On 67 bindings in 14 semiconductors, r²SCAN in VASP differed by 0.024 eV (2%) on average, and at most by 0.18 eV (43%), for Cu in InP. That leaves out five in which VASP ended in another spin state, and those in which it gave no value. In 58 tests of r²SCAN, PBEsol and RPBE on small cells, these settings gave forces within 0.5% of those at 600 eV with the default cores.", "doubts": ["A charged defect's binding here includes the electrostatic potential of a charged line, which depends on the distance to the other core, and in a real crystal on its screening."], "charge": {"at_the_core": 1, "in_the_perfect_crystal": -1}, "binding_energy_eV": {"r²SCAN": 1.44, "HSE06": 1.67, "dielectric-dependent r²SCAN hybrid": 1.6}, "agreement": "All find attraction. They span 0.23 eV, or 15% of their mean size.", "by_charge": {"+3": {"r²SCAN at the core": "not calculated", "r²SCAN in the perfect crystal": "leaves holes in a band"}, "+1": {"r²SCAN at the core": "2 Ga at 1.91 Å, 0.0 μB", "r²SCAN in the perfect crystal": "1 P + 1 Ga at 1.68–2.00 Å, 0.0 μB", "binding_eV": {"r²SCAN": 2.85, "HSE06": 2.8}}, "0": {"r²SCAN at the core": "1 Ga at 2.04 Å, 1.0 μB, and metastable, as freeing carriers to a band gains 0.54 eV", "r²SCAN in the perfect crystal": "2 Ga at 1.89–2.36 Å, 1.0 μB, and metastable, as freeing carriers to a band gains 0.55 eV"}, "−1": {"r²SCAN at the core": "1 Ga at 2.00 Å, 0.0 μB", "r²SCAN in the perfect crystal": "4 Ga + 6 P at 2.26–2.81 Å, 0.0 μB", "binding_eV": {"r²SCAN": 0.28, "HSE06": 0.26}}, "−2": {"r²SCAN at the core": "changes the other dislocation's bonds, probably by passing carriers to it", "r²SCAN in the perfect crystal": "not calculated"}, "−3": {"r²SCAN at the core": "changes the other dislocation's bonds, probably by passing carriers to it", "r²SCAN in the perfect crystal": "not calculated"}}, "charge_levels": {"about": "Transitions between the charges that count, in eV above the perfect crystal's valence edge, so with no shallow, hydrogen-like ones. HSE06 has only the charges that r²SCAN makes stable, or nearly so, in or near its gap, at the core or in the crystal. The core's are given only within the window in which the clean core stays neutral, as judged by the clean array's bands and by opening a bond to trap two carriers.", "r²SCAN": {"crystal's_gap": 1.85, "in_the_perfect_crystal": {"+1/−1": 0.22}, "window": [0.42, 1.47], "at_the_core": "none found", "binding_eV_with_the_Fermi_level_at_the_window's_ends": [2.45, 0.35]}, "HSE06": {"crystal's_gap": 2.23, "in_the_perfect_crystal": {"+1/−1": 0.55}, "window": [0.71, 1.96], "at_the_core": {"+1/−1": 1.82}, "binding_eV_with_the_Fermi_level_at_the_window's_ends": [2.48, 0.26]}}, "by_place": {"about": "r²SCAN's binding at each unlike place that it relaxed, with the charge −1 there and in the perfect crystal. It leaves out 2 where the defect didn't hold that charge or the other dislocation changed, which may be lower.", "columns": ["x from the core's middle (Å)", "y", "the clean site's volume (% over the crystal's)", "nearest atoms", "binding (eV)"], "rows": [[0.6, -1.4, 4.5, "1 Ga at 2.00 Å", 0.28], [-2.8, -1.9, 1.5, "4 Ga at 2.02–2.47 Å", -0.03], [1.2, 4.6, -1.7, "4 Ga at 2.17–2.41 Å", -0.29], [1.2, 4.6, -2.4, "4 Ga at 2.13–2.35 Å", -0.34]]}, "structures_in_r²SCAN": {"about": "Of the main states. Atoms are given in Å from the guest, with z along the line, and at the core y normal to {111}. The crystal's nearest neighbours are 2.36 Å apart. An interstitial's clean site is the six nearest atoms of the clean cell. A Löwdin charge depends on its basis, and suits only a comparison of the two places.", "clean_core": {"period_ang": 7.71, "in_7.71_ang_of_line": {"rings_of_3_4_5_or_7_atoms": {"5": 3}, "atoms_without_their_four_usual_neighbours": {"Ga bonded to 1 Ga and 3 P": 2}}, "shortest_and_longest_bonds_ang": {"Ga–P": [2.32, 2.46], "Ga–Ga": [2.48, 2.48]}, "least_and_greatest_bond_angle_deg": [88, 128]}, "at_the_core": {"ang_from_the_core's_middle": 0.8, "side": "the extra half-plane's (compressed)", "clean_site's_Voronoi_volume_percent_over_the_crystal's": 0.3, "electron's_potential_energy_at_the_clean_site_over_the_far_atoms'_eV": 0.49, "nearest_atoms": "2 Ga at 1.91 Å", "host_atoms_that_moved_over_0.3_bonds": 0, "Lowdin_charge_e": -0.47, "moment_added_to_the_cell_muB": 0.0, "charge_correction_eV": 0.07, "atoms": ["F 0.00 0.00 0.00", "Ga 0.07 0.01 1.91", "Ga -0.06 0.01 -1.91", "P 2.11 -1.05 1.65", "P -2.11 -1.04 -1.67", "P -0.01 2.32 -1.95", "P 0.02 2.32 2.02", "Ga 3.10 -0.21 -0.34", "Ga -3.11 -0.22 0.32", "Ga -1.08 3.00 0.06", "P -1.98 -1.00 2.32", "P 1.97 -1.01 -2.33", "P -3.24 2.14 0.21", "P 3.26 2.16 -0.16", "Ga 1.75 -3.38 1.20", "Ga -1.76 -3.36 -1.26", "Ga 2.24 3.01 1.82", "P -0.54 -4.07 0.76"]}, "in_the_perfect_crystal": {"nearest_atoms": "4 Ga + 6 P at 2.26–2.81 Å", "host_atoms_that_moved_over_0.3_bonds": 0, "Lowdin_charge_e": -0.51, "moment_added_to_the_cell_muB": 0.0, "charge_correction_eV": 0.07, "atoms": ["F 0.00 0.00 0.00", "Ga 0.00 2.26 0.00", "Ga -2.13 -0.76 0.00", "Ga 1.07 -0.76 -1.84", "Ga 1.07 -0.76 1.85", "P 1.15 1.62 -1.98", "P -1.14 -1.62 -1.98", "P -2.29 1.62 0.00", "P 1.15 1.62 1.98", "P -1.14 -1.62 1.98", "P 2.29 -1.62 0.00"]}}, "run_times": ["r²SCAN relaxation of the host alone in the dipole's cell, with a search for lower electronic states, in our DFT code (576 atoms): 46 s on one H200.", "a search of a defect's sites and shapes, with the learned potential PET-MAD, 2 runs (576 atoms): 433 to 526 s each on 16 vCPUs (AMD EPYC 9755).", "r²SCAN relaxation of the defect in the dipole's cell, with a search for lower electronic states, in our DFT code, 17 runs (577 atoms): 41 to 350 s each on one H100.", "relaxations with a learned potential, and not DFT, 11 runs (577 atoms): 9 to 25 s each on one shared H100.", "HSE06 single point of the defect in the dipole's cell, with a search for lower electronic states, in our DFT code, 2 runs (577 atoms): 95 to 104 s each on one H100.", "HSE06 single point of the host alone in the dipole's cell, with a search for lower electronic states, in our DFT code (576 atoms): 86 s on one H100.", "r²SCAN relaxation of carriers that the clean core traps, in the dipole's cell, with a search for lower electronic states, in our DFT code, 2 runs (576 atoms): 43 to 76 s each on one H100.", "HSE06 single point of carriers that the clean core traps, in the dipole's cell, with a search for lower electronic states, in our DFT code (576 atoms): 87 s on one H100.", "dielectric-dependent r²SCAN hybrid single point of the defect in the dipole's cell, with a search for lower electronic states, in our DFT code (577 atoms): 122 s on one H100.", "dielectric-dependent r²SCAN hybrid single point of the host alone in the dipole's cell, with a search for lower electronic states, in our DFT code (576 atoms): 116 s on one H200.", "r²SCAN relaxation of the host alone in the perfect supercell, with a search for lower electronic states, in our DFT code (576 atoms): 35 s on one H200.", "r²SCAN relaxation of the defect in the perfect supercell, with a search for lower electronic states, in our DFT code, 12 runs (577 atoms): 40 to 132 s each on one H100.", "HSE06 single point of the defect in the perfect supercell, with a search for lower electronic states, in our DFT code, 2 runs (577 atoms): 93 to 105 s each on one H100.", "HSE06 single point of the host alone in the perfect supercell, with a search for lower electronic states, in our DFT code (576 atoms): 79 s on one H200.", "dielectric-dependent r²SCAN hybrid single point of the defect in the perfect supercell, with a search for lower electronic states, in our DFT code (577 atoms): 122 s on one H100.", "dielectric-dependent r²SCAN hybrid single point of the host alone in the perfect supercell, with a search for lower electronic states, in our DFT code (576 atoms): 112 s on one H200."]}